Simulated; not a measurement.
{"formula": "Ti4AuSnN2", "space_group": "P-6m2", "property": "Bader charges", "method": {"name": "r²SCAN, with Bader's analysis of the density", "program": "our DFT code", "known_error": "In our tests on over 100 crystals, our DFT code's and VASP's mean charges of an element differed by 0.01 e in the median, and by about 0.3 e at most, in perchlorates, where our DFT code's match a calculation with all the electrons."}, "notes": ["Sites are numbered by element in the order of the structure's list, and are given only where an element's atoms differ by 0.05 e or more.", "A Bader charge is not an oxidation state: in a salt it's usually smaller, and in an alloy it also counts how the atoms share the space.", "Our own script averages the atoms' charges, and gives any maximum of the density on a bond between two like atoms of a non-metal or metalloid to those atoms.", "Electrons between the atoms, as in an electride, count as an atom's unless the density has a maximum there.", "The values leave out spin–orbit coupling."], "values": {"mean_charges_e": {"Ti": 1.5, "Au": -1.24, "Sn": -0.92, "N": -1.93}, "charges_of_unlike_sites_e": {"Ti1": 1.41, "Ti2": 1.6}, "mean_basin_volumes_Å3": {"Ti": 9.7, "Au": 23.6, "Sn": 24.4, "N": 11.8}}, "structure": {"cell": {"a": 3.073, "c": 13.502}, "sites": [["Ti", "2g", 0, 0, 0.329], ["Ti", "2h", "1/3", "2/3", 0.1629], ["Au", "1a", 0, 0, 0], ["Sn", "1d", "1/3", "2/3", 0.5], ["N", "2i", "2/3", "1/3", 0.244]], "relaxed_in": "r²SCAN", "starting_structure": "a calculated one from the Open Quantum Materials Database"}, "ground_state": {"method": "r²SCAN", "program": "our DFT code", "energy_above_hull_meV_per_atom": 25, "magnetic_order": "none"}, "run_times": {"this_property": ["Our DFT code, r²SCAN single point with Bader charges (8 atoms, 1,024 k-points): 25 s on 4 vCPUs (AMD EPYC)."]}}